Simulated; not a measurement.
{"formula": "Sr6N3Cl2F", "space_group": "P-3m1", "property": "electric field gradients and quadrupole couplings", "method": {"name": "r²SCAN", "program": "dft", "known_error": "In our tests on 74 crystals, 83 quadrupole couplings of various elements lay typically 10% from the measured ones, and within 25% four times in five, though small ones can be far off."}, "notes": ["The gradients are for atoms at rest. Vzz is the tensor's principal value of largest size. A coupling is the size of eQVzz/h, for the isotope's tabulated quadrupole moment Q (Stone, IAEA, INDC(NDS)-0833, 2021). A site's number counts its element's sites in the structure's order.", "The remaining notes are on the crystal's structure and ground state.", "The gap in r²SCAN is typically 20 to 30% too narrow, by our tests."], "structure": {"cell": {"a": 3.851, "c": 20.164}, "sites": [["Sr", "2c", 0, 0, 0.284], ["Sr", "2d", "1/3", "2/3", 0.0669], ["Sr", "2d", "1/3", "2/3", 0.5822], ["N", "1a", 0, 0, 0], ["N", "2d", "1/3", "2/3", 0.3508], ["Cl", "2d", "1/3", "2/3", 0.8245], ["F", "1b", 0, 0, 0.5]], "relaxed_in": "r²SCAN", "starting_structure": "a calculated one, made by putting other elements into a structure from the Materials Project or the Crystallography Open Database and relaxing it with the learned potential PET-OMat"}, "values": {"sites": {"Sr1": {"Vzz_1e21_V_per_m2": 2.64, "asymmetry": 0.0, "isotope": "87Sr", "quadrupole_coupling_size_MHz": 19.5, "highest_NQR_line_MHz": 3.25}, "Sr2": {"Vzz_1e21_V_per_m2": 2.54, "asymmetry": 0.0, "isotope": "87Sr", "quadrupole_coupling_size_MHz": 18.8, "highest_NQR_line_MHz": 3.13}, "Sr3": {"Vzz_1e21_V_per_m2": 6.08, "asymmetry": 0.0, "isotope": "87Sr", "quadrupole_coupling_size_MHz": 44.9, "highest_NQR_line_MHz": 7.48}, "N1": {"Vzz_1e21_V_per_m2": 1.19, "asymmetry": 0.0, "isotope": "14N", "quadrupole_coupling_size_MHz": 0.589, "highest_NQR_line_MHz": 0.442}, "N2": {"Vzz_1e21_V_per_m2": 1.2, "asymmetry": 0.0, "isotope": "14N", "quadrupole_coupling_size_MHz": 0.593, "highest_NQR_line_MHz": 0.445}, "Cl": {"Vzz_1e21_V_per_m2": 1.98, "asymmetry": 0.0, "Vzz_axis": "along c", "isotope": "35Cl", "quadrupole_coupling_size_MHz": 3.91, "highest_NQR_line_MHz": 1.96}, "F": {"Vzz_1e21_V_per_m2": -1.23, "asymmetry": 0.0}}}, "ground_state": {"method": "r²SCAN", "program": "dft", "energy_above_hull_meV_per_atom": 3, "magnetic_order": "none"}, "notes_on_the_results": {"notes": ["By Löwdin's projections, Cl's p orbital along the axis of Vzz holds 1.79 electrons, and the two across it 1.83 each on average. These counts move charge from anions to cations, so they compare only between sites with like neighbours, and to about 0.03 electron. In our tests an imbalance of under 0.2 electron followed the gradient poorly."]}, "run_times": {"this_property": ["r²SCAN single point with electric field gradients (12 atoms, 200 k-points): 9 s on 4 vCPUs (AMD EPYC).", "r²SCAN single point (12 atoms, 200 k-points): 21 s on 4 vCPUs (Intel Xeon).", "Together these used 2.0 vCPU-minutes."]}}